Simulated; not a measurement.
{"material": "amorphous La₀.₆Ta₀.₄O₁.₉ on GaAs", "family": "amorphous insulators on silicon, germanium and other cubic channels", "design": {"channel": "GaAs", "host": "La", "guest": "Ta", "share": 0.4, "nitrogen": 0}, "what": "one cell of amorphous La₀.₆Ta₀.₄O₁.₉", "formula": "La19Ta13O61", "method": "Quenched from the melt with the learned potential PET-MAD, which also gave the vibrations, and relaxed with its cell in r²SCAN (our DFT code). The gap with vibrations is from one snapshot, so its difference from the gap at rest is noisy. A gap is at Γ. It passes over one filled level for every 20 anions, and up to as many empty ones that are spread over fewer than ten atoms. The optical permittivity is from r²SCAN in VASP.", "check_against_measurements": {"summary": "This method failed its check, against internal photoemission from one group on 12 channels and photoemission from seven groups on silicon. Between channels, a change in the insulator's conduction edge over the channel's valence edge was 0.68 eV off (root mean square), where 0.5 was allowed and predicting no change gives 0.70. A change of insulator was 0.69 eV off for electrons, against 0.64, and 0.87 for holes, against 0.92. Without silica, both were about twice as far off as predicting no change. Against internal photoemission, the conduction edges of insulators other than silica lay 0.5 eV too low on silicon, on average, and 0.5 eV too high on germanium. Barriers for holes were 0.7 eV too high on average, and Al₂O₃'s and HfO₂'s on silicon 0.9 to 2.3 eV too high. Nine of the alloy channels weren't compared, SiGe among them. The channel's gap, which the barrier for electrons subtracts, is unchecked, as are the density, the permittivity and the bonds.", "properties": {}}, "caveats": ["By our own rule, a cell is partly crystallised if its cations' strongest Bragg peak is over half a perfect crystal's. Glassy ones have 0.15 to 0.4 of it, and some lie between.", "The hybrid's gaps of these glasses can miss those of real films by about 2 eV either way. Silica's is 9.9 eV against a measured 8.9 (Afanas'ev and Stesmans, 2000)."], "quench_ps": 13.8, "partly_crystallised": false, "density_g_cm3": 6.425, "optical_permittivity_zz": 3.686, "gap_ev": {"r2scan": 4.307, "hse06": 5.389, "dielectric_dependent_pbe0": 6.346, "dielectric_dependent_pbe0_with_vibrations": 6.193}, "cations": {"La": {"anions_around": 7.105, "median_bond_angstrom": 2.517}, "Ta": {"anions_around": 5.231, "median_bond_angstrom": 1.912}}, "largest_force_left_ev_angstrom": 0.031, "structure_from_learned_potential": {"lattice_angstrom": [[11.565, 0.0, 0.0], [0.0, 11.565, 0.0], [0.0, 0.0, 11.565]], "sites_fractional": [["O", 0.1409, 0.9708, 0.8242], ["O", 0.4458, 0.4309, 0.8654], ["O", 0.6105, 0.9908, 0.8177], ["Ta", 0.6382, 0.4387, 0.4244], ["La", 0.4428, 0.634, 0.3019], ["La", 0.5875, 0.9912, 0.6287], ["O", 0.29, 0.5234, 0.4915], ["O", 0.9655, 0.6112, 0.867], ["La", 0.418, 0.9633, 0.9033], ["O", 0.8863, 0.9642, 0.4242], ["O", 0.9212, 0.4005, 0.7183], ["Ta", 0.2653, 0.5239, 0.6577], ["La", 0.7278, 0.6877, 0.5772], ["La", 0.0526, 0.4257, 0.8816], ["O", 0.7078, 0.5939, 0.7507], ["O", 0.7622, 0.8826, 0.6038], ["O", 0.314, 0.3712, 0.6789], ["La", 0.2441, 0.1938, 0.124], ["O", 0.0096, 0.0758, 0.5789], ["Ta", 0.5833, 0.7628, 0.0848], ["La", 0.5858, 0.4453, 0.7204], ["O", 0.1804, 0.9945, 0.2497], ["O", 0.5011, 0.4286, 0.3208], ["O", 0.874, 0.1713, 0.3126], ["O", 0.5475, 0.786, 0.6084], ["O", 0.7448, 0.7766, 0.0215], ["O", 0.1371, 0.6854, 0.0517], ["La", 0.1037, 0.6806, 0.4722], ["O", 0.0848, 0.1101, 0.028], ["O", 0.4585, 0.1115, 0.4959], ["O", 0.2893, 0.7959, 0.905], ["O", 0.9644, 0.3465, 0.4693], ["O", 0.9643, 0.9231, 0.9637], ["O", 0.094, 0.5165, 0.61], ["Ta", 0.0193, 0.0651, 0.8896], ["Ta", 0.9347, 0.4649, 0.5691], ["La", 0.7485, 0.9734, 0.9579], ["La", 0.5716, 0.307, 0.1626], ["O", 0.3029, 0.019, 0.0451], ["O", 0.2175, 0.19, 0.4959], ["O", 0.7041, 0.2901, 0.792], ["Ta", 0.3862, 0.767, 0.6132], ["O", 0.2245, 0.3146, 0.9403], ["La", 0.1002, 0.7461, 0.8115], ["Ta", 0.757, 0.2882, 0.9483], ["O", 0.6962, 0.1804, 0.0518], ["O", 0.1087, 0.2619, 0.259], ["O", 0.6316, 0.9721, 0.4013], ["O", 0.5667, 0.9236, 0.0502], ["O", 0.2238, 0.71, 0.6401], ["O", 0.6392, 0.1591, 0.2991], ["Ta", 0.916, 0.9377, 0.6012], ["La", 0.8774, 0.207, 0.6887], ["O", 0.3753, 0.1528, 0.787], ["O", 0.7487, 0.1305, 0.5406], ["O", 0.4185, 0.7378, 0.1218], ["O", 0.4128, 0.6099, 0.6872], ["O", 0.0657, 0.1898, 0.7803], ["O", 0.4119, 0.9443, 0.3011], ["O", 0.0584, 0.5555, 0.3057], ["O", 0.561, 0.6556, 0.9618], ["La", 0.3622, 0.6187, 0.9609], ["O", 0.3028, 0.5306, 0.1722], ["O", 0.7598, 0.4542, 0.5488], ["La", 0.9459, 0.3686, 0.2475], ["O", 0.6577, 0.4082, 0.002], ["O", 0.2021, 0.7513, 0.2796], ["O", 0.894, 0.9983, 0.7525], ["O", 0.9148, 0.6165, 0.5052], ["O", 0.0786, 0.454, 0.0957], ["O", 0.3605, 0.7726, 0.4517], ["Ta", 0.262, 0.8882, 0.3436], ["O", 0.5486, 0.3538, 0.5346], ["La", 0.2149, 0.0847, 0.6622], ["O", 0.734, 0.394, 0.3002], ["Ta", 0.1482, 0.5757, 0.1699], ["O", 0.2085, 0.555, 0.8166], ["O", 0.6004, 0.5936, 0.4485], ["O", 0.4317, 0.2382, 0.0146], ["O", 0.6168, 0.6912, 0.2251], ["Ta", 0.7673, 0.0776, 0.3918], ["La", 0.7789, 0.5978, 0.9376], ["Ta", 0.5005, 0.0742, 0.3489], ["La", 0.0658, 0.1147, 0.3852], ["O", 0.4127, 0.1944, 0.273], ["La", 0.3545, 0.3211, 0.4572], ["O", 0.3711, 0.9147, 0.6772], ["O", 0.0049, 0.8084, 0.623], ["O", 0.8685, 0.1576, 0.9004], ["O", 0.8823, 0.3845, 0.9926], ["La", 0.158, 0.8932, 0.0611], ["O", 0.1804, 0.924, 0.4738], ["Ta", 0.3675, 0.2898, 0.8774]]}, "structure_after_r2scan": {"lattice_angstrom": [[11.59, 0.265, -0.022], [0.265, 11.391, -0.055], [-0.022, -0.055, 11.689]], "sites_fractional": [["O", 0.1395, 0.9713, 0.8177], ["O", 0.4525, 0.4284, 0.8679], ["O", 0.6104, 0.9868, 0.821], ["Ta", 0.6392, 0.4353, 0.4214], ["La", 0.4421, 0.6359, 0.2987], ["La", 0.5851, 0.9915, 0.6319], ["O", 0.2877, 0.5236, 0.4929], ["O", 0.961, 0.6158, 0.8631], ["La", 0.4167, 0.9604, 0.9036], ["O", 0.8895, 0.9586, 0.4272], ["O", 0.9206, 0.4028, 0.7113], ["Ta", 0.2655, 0.5259, 0.6594], ["La", 0.728, 0.6866, 0.5675], ["La", 0.0521, 0.4255, 0.8759], ["O", 0.7008, 0.5966, 0.7398], ["O", 0.7646, 0.8816, 0.607], ["O", 0.3318, 0.3734, 0.6786], ["La", 0.2424, 0.1975, 0.1219], ["O", 0.004, 0.0804, 0.5829], ["Ta", 0.5823, 0.7647, 0.0862], ["La", 0.5754, 0.451, 0.7107], ["O", 0.1835, 0.0024, 0.2527], ["O", 0.5, 0.428, 0.3212], ["O", 0.8714, 0.17, 0.3169], ["O", 0.546, 0.7885, 0.6047], ["O", 0.7436, 0.7738, 0.024], ["O", 0.1366, 0.6829, 0.0511], ["La", 0.1091, 0.6785, 0.4699], ["O", 0.0839, 0.1122, 0.0278], ["O", 0.4586, 0.1097, 0.4947], ["O", 0.2863, 0.7962, 0.9091], ["O", 0.974, 0.3448, 0.4595], ["O", 0.9724, 0.9187, 0.9631], ["O", 0.0977, 0.5103, 0.6112], ["Ta", 0.0184, 0.0653, 0.8916], ["Ta", 0.9407, 0.4622, 0.5631], ["La", 0.747, 0.9741, 0.961], ["La", 0.5681, 0.2997, 0.1658], ["O", 0.302, 0.0185, 0.0451], ["O", 0.2155, 0.1974, 0.5023], ["O", 0.6973, 0.3002, 0.8006], ["Ta", 0.3859, 0.7671, 0.6142], ["O", 0.2292, 0.3166, 0.9339], ["La", 0.0951, 0.7515, 0.8143], ["Ta", 0.7526, 0.2929, 0.9539], ["O", 0.6993, 0.1775, 0.0533], ["O", 0.106, 0.2628, 0.2574], ["O", 0.6373, 0.9671, 0.4047], ["O", 0.5652, 0.9285, 0.0577], ["O", 0.2246, 0.7101, 0.6407], ["O", 0.6368, 0.153, 0.3007], ["Ta", 0.9159, 0.9385, 0.6014], ["La", 0.8688, 0.2095, 0.6961], ["O", 0.3785, 0.1475, 0.7868], ["O", 0.7496, 0.131, 0.543], ["O", 0.4178, 0.7395, 0.1215], ["O", 0.415, 0.6095, 0.6877], ["O", 0.0588, 0.1952, 0.7871], ["O", 0.4154, 0.9337, 0.3079], ["O", 0.0601, 0.5589, 0.2993], ["O", 0.5581, 0.6644, 0.9569], ["La", 0.3626, 0.617, 0.9628], ["O", 0.3062, 0.5234, 0.1669], ["O", 0.7657, 0.454, 0.5383], ["La", 0.9439, 0.3733, 0.2466], ["O", 0.6546, 0.4111, 0.0203], ["O", 0.2042, 0.7546, 0.2803], ["O", 0.8948, 0.9976, 0.7537], ["O", 0.9199, 0.6164, 0.502], ["O", 0.0803, 0.4477, 0.0912], ["O", 0.3563, 0.7682, 0.4551], ["Ta", 0.262, 0.8912, 0.347], ["O", 0.5553, 0.3492, 0.5306], ["La", 0.2107, 0.088, 0.6649], ["O", 0.7332, 0.3909, 0.2956], ["Ta", 0.1494, 0.5693, 0.1647], ["O", 0.209, 0.5552, 0.8162], ["O", 0.5953, 0.5933, 0.4471], ["O", 0.4341, 0.2325, 0.0139], ["O", 0.6167, 0.6933, 0.2254], ["Ta", 0.7684, 0.0763, 0.3949], ["La", 0.7732, 0.5981, 0.924], ["Ta", 0.5015, 0.0662, 0.3498], ["La", 0.0648, 0.1233, 0.3927], ["O", 0.4095, 0.1899, 0.2747], ["La", 0.3571, 0.3185, 0.4583], ["O", 0.3674, 0.9162, 0.6811], ["O", 0.009, 0.8067, 0.6218], ["O", 0.864, 0.1557, 0.903], ["O", 0.8789, 0.3899, 0.9814], ["La", 0.1625, 0.892, 0.0693], ["O", 0.1798, 0.9322, 0.4761], ["Ta", 0.3743, 0.2877, 0.8766]]}, "run_times": ["r²SCAN and HSE06 on the channel's crystal in our DFT code (8 atoms): 46 s on 16 vCPUs (Intel Xeon).", "melt, quench and vibrations of the glass with PET-MAD, 6 runs (93 atoms): 707 to 1,874 s each on 4 vCPUs (AMD EPYC, Intel Xeon).", "r²SCAN relaxation of the glass in our DFT code, 6 runs (93 atoms): 169 to 746 s each on 16 vCPUs (AMD EPYC, Intel Xeon).", "levels of the glass in our DFT code, once with HSE06 and twice with dielectric-dependent PBE0, 6 runs (93 atoms): 213 to 417 s each on 16 vCPUs (AMD EPYC, Intel Xeon).", "melt and quench of the insulator on the channel with PET-MAD, 10 runs (216 atoms): 436 to 1,145 s each on 16 vCPUs (AMD EPYC, Intel Xeon).", "r²SCAN relaxation of the stack in our DFT code, 10 runs (216 atoms): 222 to 1,142 s each on 16 vCPUs (AMD EPYC, Intel Xeon)."]}